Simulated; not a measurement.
{"formula": "LaYO3", "space_group": "Ibca", "property": "infrared spectrum", "method": {"name": "r²SCAN, from the harmonic vibrations at Γ and the Born charges", "program": "dft", "known_error": "In our tests of r²SCAN on 200 measured infrared and Raman lines of 41 crystals, half of the frequencies were within 1.6% and nine in ten within 7%, soft ones worst, but no intensity was compared with a measurement."}, "notes": ["By symmetry, the optical modes are 12Ag + 14B1g + 14B2g + 14B3g, seen in Raman spectra alone; 16B1u + 16B2u + 16B3u, seen in infrared spectra alone; and 15Au, seen in neither.", "The lines are at their harmonic, transverse frequencies. Stability away from Γ wasn't calculated. Intensities are areas, averaged over directions and for a mole of the formula as it's written. A relative one has the largest as 100, and is null where symmetry forbids the line. Brackets give the direction of the field that is absorbed. Only the main shares of the kinetic energy are given. A line with no motion named may still stretch bonds.", "The remaining notes are on the crystal's structure and ground state.", "The gap in r²SCAN is typically 20 to 30% too narrow, by our tests."], "caution": "Some of these results are doubtful; see the notes after them.", "structure": {"cell": {"a": 10.971, "b": 10.992, "c": 11.023}, "sites": [["La", "8a", 0, 0, 0], ["La", "8d", 0.25, 0.2236, 0], ["Y", "8c", 0.2182, 0, 0.25], ["Y", "8e", 0, 0.25, 0.2779], ["O", "16f", 0.098, 0.142, 0.1342], ["O", "16f", 0.1308, 0.1037, 0.8497], ["O", "16f", 0.1404, 0.1262, 0.3907]], "relaxed_in": "r²SCAN", "starting_structure": "an ordered model of a disordered alloy, made by putting other elements into a structure from the Materials Project or the Crystallography Open Database and relaxing it with the learned potential PET-OMat"}, "values": {"infrared_active_lines": 48, "strongest_line_cm-1": 327, "its_intensity_km_per_mol": 764, "total_intensity_km_per_mol": 4405, "highest_polar_longitudinal_frequency_cm-1": 589, "lines": [{"frequency_cm-1": 71, "symmetry": "Au", "relative_intensity": null, "raman_active": false, "kinetic_energy": "La 91%"}, {"frequency_cm-1": 77, "symmetry": "B1u (∥ c)", "relative_intensity": 0, "raman_active": false, "kinetic_energy": "La 93%"}, {"frequency_cm-1": 82, "symmetry": "B3u (∥ a)", "relative_intensity": 1, "raman_active": false, "kinetic_energy": "La 74%, Y 19%"}, {"frequency_cm-1": 87, "symmetry": "B2u (∥ b)", "relative_intensity": 0, "raman_active": false, "kinetic_energy": "La 78%"}, {"frequency_cm-1": 96, "symmetry": "B1g", "relative_intensity": null, "raman_active": true, "kinetic_energy": "La 69%, Y 25%"}, {"frequency_cm-1": 97, "symmetry": "Au", "relative_intensity": null, "raman_active": false, "kinetic_energy": "La 74%, Y 20%"}, {"frequency_cm-1": 102, "symmetry": "B3g", "relative_intensity": null, "raman_active": true, "kinetic_energy": "La 67%, Y 29%"}, {"frequency_cm-1": 106, "symmetry": "Au", "relative_intensity": null, "raman_active": false, "kinetic_energy": "La 59%, Y 34%"}, {"frequency_cm-1": 108, "symmetry": "B1u (∥ c)", "relative_intensity": 0, "raman_active": false, "kinetic_energy": "La 95%"}, {"frequency_cm-1": 109, "symmetry": "B2g", "relative_intensity": null, "raman_active": true, "kinetic_energy": "La 66%, Y 27%"}, {"frequency_cm-1": 112, "symmetry": "B1g", "relative_intensity": null, "raman_active": true, "kinetic_energy": "La 56%, Y 37%"}, {"frequency_cm-1": 118, "symmetry": "B3u (∥ a)", "relative_intensity": 0, "raman_active": false, "kinetic_energy": "La 89%"}, {"frequency_cm-1": 120, "symmetry": "B2u (∥ b)", "relative_intensity": 0, "raman_active": false, "kinetic_energy": "La 70%, Y 23%"}, {"frequency_cm-1": 126, "symmetry": "B2g", "relative_intensity": null, "raman_active": true, "kinetic_energy": "Y 91%"}, {"frequency_cm-1": 127, "symmetry": "B3g", "relative_intensity": null, "raman_active": true, "kinetic_energy": "Y 79%"}, {"frequency_cm-1": 128, "symmetry": "B1u (∥ c)", "relative_intensity": 0, "raman_active": false, "kinetic_energy": "La 83%"}, {"frequency_cm-1": 129, "symmetry": "Ag", "relative_intensity": null, "raman_active": true, "kinetic_energy": "La 66%, Y 26%"}, {"frequency_cm-1": 129, "symmetry": "B3u (∥ a)", "relative_intensity": 0, "raman_active": false, "kinetic_energy": "La 70%, Y 20%"}, {"frequency_cm-1": 140, "symmetry": "B2u (∥ b)", "relative_intensity": 2, "raman_active": false, "kinetic_energy": "Y 52%, La 39%"}, {"frequency_cm-1": 141, "symmetry": "B3g", "relative_intensity": null, "raman_active": true, "kinetic_energy": "La 76%, Y 18%"}, {"frequency_cm-1": 144, "symmetry": "B2u (∥ b)", "relative_intensity": 0, "raman_active": false, "kinetic_energy": "La 64%, Y 33%"}, {"frequency_cm-1": 147, "symmetry": "B3u (∥ a)", "relative_intensity": 2, "raman_active": false, "kinetic_energy": "La 49%, Y 47%"}, {"frequency_cm-1": 151, "symmetry": "B3u (∥ a)", "relative_intensity": 0, "raman_active": false, "kinetic_energy": "La 65%, Y 31%"}, {"frequency_cm-1": 154, "symmetry": "B1u (∥ c)", "relative_intensity": 0, "raman_active": false, "kinetic_energy": "Y 73%"}, {"frequency_cm-1": 164, "symmetry": "Ag", "relative_intensity": null, "raman_active": true, "kinetic_energy": "Y 63%, La 27%"}, {"frequency_cm-1": 165, "symmetry": "B2u (∥ b)", "relative_intensity": 0, "raman_active": false, "kinetic_energy": "Y 72%, La 16%"}, {"frequency_cm-1": 166, "symmetry": "B2g", "relative_intensity": null, "raman_active": true, "kinetic_energy": "Y 85%"}, {"frequency_cm-1": 180, "symmetry": "Au", "relative_intensity": null, "raman_active": false, "kinetic_energy": "La 75%, Y 16%"}, {"frequency_cm-1": 182, "symmetry": "B1g", "relative_intensity": null, "raman_active": true, "kinetic_energy": "Y 88%"}, {"frequency_cm-1": 184, "symmetry": "B1u (∥ c)", "relative_intensity": 4, "raman_active": false, "kinetic_energy": "La 60%, Y 21%, O 19%"}, {"frequency_cm-1": 188, "symmetry": "B1u (∥ c)", "relative_intensity": 0, "raman_active": false, "kinetic_energy": "Y 71%, La 26%"}, {"frequency_cm-1": 189, "symmetry": "Ag", "relative_intensity": null, "raman_active": true, "kinetic_energy": "Y 87%"}, {"frequency_cm-1": 189, "symmetry": "B3u (∥ a)", "relative_intensity": 4, "raman_active": false, "kinetic_energy": "Y 43%, La 29%, O 28%"}, {"frequency_cm-1": 192, "symmetry": "B3g", "relative_intensity": null, "raman_active": true, "kinetic_energy": "Y 69%, O 21%"}, {"frequency_cm-1": 193, "symmetry": "B1g", "relative_intensity": null, "raman_active": true, "kinetic_energy": "Y 52%, La 34%"}, {"frequency_cm-1": 200, "symmetry": "Au", "relative_intensity": null, "raman_active": false, "kinetic_energy": "La 49%, Y 43%"}, {"frequency_cm-1": 202, "symmetry": "B2g", "relative_intensity": null, "raman_active": true, "kinetic_energy": "Y 74%"}, {"frequency_cm-1": 208, "symmetry": "B3g", "relative_intensity": null, "raman_active": true, "kinetic_energy": "Y 70%, La 20%"}, {"frequency_cm-1": 211, "symmetry": "Au", "relative_intensity": null, "raman_active": false, "kinetic_energy": "Y 61%, La 30%"}, {"frequency_cm-1": 212, "symmetry": "B2u (∥ b)", "relative_intensity": 3, "raman_active": false, "kinetic_energy": "Y 50%, La 30%, O 20%"}, {"frequency_cm-1": 213, "symmetry": "B1g", "relative_intensity": null, "raman_active": true, "kinetic_energy": "Y 61%, La 28%"}, {"frequency_cm-1": 219, "symmetry": "B2g", "relative_intensity": null, "raman_active": true, "kinetic_energy": "Y 81%"}, {"frequency_cm-1": 226, "symmetry": "B2u (∥ b)", "relative_intensity": 59, "raman_active": false, "kinetic_energy": "O 73%, Y 19%", "motion": "stretches Y–O"}, {"frequency_cm-1": 237, "symmetry": "B3u (∥ a)", "relative_intensity": 30, "raman_active": false, "kinetic_energy": "O 47%, Y 32%, La 22%", "motion": "stretches Y–O"}, {"frequency_cm-1": 239, "symmetry": "B2u (∥ b)", "relative_intensity": 9, "raman_active": false, "kinetic_energy": "Y 46%, O 35%, La 19%", "motion": "stretches Y–O"}, {"frequency_cm-1": 241, "symmetry": "B3u (∥ a)", "relative_intensity": 30, "raman_active": false, "kinetic_energy": "O 43%, Y 33%, La 25%", "motion": "stretches Y–O"}, {"frequency_cm-1": 245, "symmetry": "B1u (∥ c)", "relative_intensity": 72, "raman_active": false, "kinetic_energy": "O 70%, La 18%", "motion": "stretches Y–O"}, {"frequency_cm-1": 246, "symmetry": "B2g", "relative_intensity": null, "raman_active": true, "kinetic_energy": "O 91%", "motion": "stretches Y–O"}, {"frequency_cm-1": 247, "symmetry": "B3g", "relative_intensity": null, "raman_active": true, "kinetic_energy": "O 88%", "motion": "stretches Y–O"}, {"frequency_cm-1": 247, "symmetry": "B1u (∥ c)", "relative_intensity": 7, "raman_active": false, "kinetic_energy": "La 42%, Y 40%, O 18%"}, {"frequency_cm-1": 256, "symmetry": "B1g", "relative_intensity": null, "raman_active": true, "kinetic_energy": "O 89%", "motion": "stretches Y–O"}, {"frequency_cm-1": 260, "symmetry": "B3u (∥ a)", "relative_intensity": 8, "raman_active": false, "kinetic_energy": "O 90%", "motion": "stretches La–O and Y–O"}, {"frequency_cm-1": 260, "symmetry": "Au", "relative_intensity": null, "raman_active": false, "kinetic_energy": "O 95%", "motion": "stretches La–O"}, {"frequency_cm-1": 265, "symmetry": "Ag", "relative_intensity": null, "raman_active": true, "kinetic_energy": "O 94%", "motion": "stretches Y–O"}, {"frequency_cm-1": 271, "symmetry": "B3g", "relative_intensity": null, "raman_active": true, "kinetic_energy": "O 94%", "motion": "stretches Y–O"}, {"frequency_cm-1": 272, "symmetry": "B1u (∥ c)", "relative_intensity": 0, "raman_active": false, "kinetic_energy": "O 93%", "motion": "stretches La–O"}, {"frequency_cm-1": 277, "symmetry": "B1g", "relative_intensity": null, "raman_active": true, "kinetic_energy": "O 94%", "motion": "stretches La–O"}, {"frequency_cm-1": 278, "symmetry": "B2u (∥ b)", "relative_intensity": 0, "raman_active": false, "kinetic_energy": "O 67%, Y 24%", "motion": "stretches La–O"}, {"frequency_cm-1": 279, "symmetry": "B2g", "relative_intensity": null, "raman_active": true, "kinetic_energy": "O 96%", "motion": "stretches La–O and Y–O"}, {"frequency_cm-1": 286, "symmetry": "B3u (∥ a)", "relative_intensity": 16, "raman_active": false, "kinetic_energy": "O 86%", "motion": "stretches La–O"}, {"frequency_cm-1": 289, "symmetry": "Ag", "relative_intensity": null, "raman_active": true, "kinetic_energy": "O 98%", "motion": "stretches La–O and Y–O"}, {"frequency_cm-1": 293, "symmetry": "B1u (∥ c)", "relative_intensity": 15, "raman_active": false, "kinetic_energy": "O 90%", "motion": "stretches La–O"}, {"frequency_cm-1": 296, "symmetry": "B2u (∥ b)", "relative_intensity": 10, "raman_active": false, "kinetic_energy": "O 81%"}, {"frequency_cm-1": 296, "symmetry": "Au", "relative_intensity": null, "raman_active": false, "kinetic_energy": "O 96%", "motion": "stretches Y–O"}, {"frequency_cm-1": 301, "symmetry": "B3g", "relative_intensity": null, "raman_active": true, "kinetic_energy": "O 95%", "motion": "stretches Y–O and La–O"}, {"frequency_cm-1": 302, "symmetry": "B1g", "relative_intensity": null, "raman_active": true, "kinetic_energy": "O 96%", "motion": "stretches La–O"}, {"frequency_cm-1": 304, "symmetry": "B1u (∥ c)", "relative_intensity": 0, "raman_active": false, "kinetic_energy": "O 90%", "motion": "stretches La–O"}, {"frequency_cm-1": 309, "symmetry": "B2g", "relative_intensity": null, "raman_active": true, "kinetic_energy": "O 98%", "motion": "stretches La–O and Y–O"}, {"frequency_cm-1": 311, "symmetry": "B3u (∥ a)", "relative_intensity": 3, "raman_active": false, "kinetic_energy": "O 82%"}, {"frequency_cm-1": 313, "symmetry": "B2u (∥ b)", "relative_intensity": 1, "raman_active": false, "kinetic_energy": "O 95%", "motion": "stretches Y–O and La–O"}, {"frequency_cm-1": 316, "symmetry": "Au", "relative_intensity": null, "raman_active": false, "kinetic_energy": "O 96%", "motion": "stretches La–O"}, {"frequency_cm-1": 322, "symmetry": "B1u (∥ c)", "relative_intensity": 63, "raman_active": false, "kinetic_energy": "O 83%, Y 16%", "motion": "stretches La–O"}, {"frequency_cm-1": 325, "symmetry": "Ag", "relative_intensity": null, "raman_active": true, "kinetic_energy": "O 94%", "motion": "stretches La–O"}, {"frequency_cm-1": 327, "symmetry": "B2u (∥ b)", "relative_intensity": 100, "raman_active": false, "kinetic_energy": "O 87%", "motion": "stretches La–O"}, {"frequency_cm-1": 328, "symmetry": "Ag", "relative_intensity": null, "raman_active": true, "kinetic_energy": "O 93%", "motion": "stretches La–O and Y–O"}, {"frequency_cm-1": 329, "symmetry": "Au", "relative_intensity": null, "raman_active": false, "kinetic_energy": "O 93%", "motion": "stretches La–O and Y–O"}, {"frequency_cm-1": 330, "symmetry": "B3u (∥ a)", "relative_intensity": 86, "raman_active": false, "kinetic_energy": "O 89%", "motion": "stretches La–O"}, {"frequency_cm-1": 331, "symmetry": "B2g", "relative_intensity": null, "raman_active": true, "kinetic_energy": "O 89%", "motion": "stretches Y–O"}, {"frequency_cm-1": 334, "symmetry": "B1g", "relative_intensity": null, "raman_active": true, "kinetic_energy": "O 92%", "motion": "stretches La–O"}, {"frequency_cm-1": 334, "symmetry": "B3g", "relative_intensity": null, "raman_active": true, "kinetic_energy": "O 96%", "motion": "stretches La–O"}, {"frequency_cm-1": 344, "symmetry": "Ag", "relative_intensity": null, "raman_active": true, "kinetic_energy": "O 94%", "motion": "stretches La–O"}, {"frequency_cm-1": 347, "symmetry": "B2g", "relative_intensity": null, "raman_active": true, "kinetic_energy": "O 94%", "motion": "stretches Y–O and La–O"}, {"frequency_cm-1": 359, "symmetry": "B1g", "relative_intensity": null, "raman_active": true, "kinetic_energy": "O 95%", "motion": "stretches Y–O"}, {"frequency_cm-1": 360, "symmetry": "B2u (∥ b)", "relative_intensity": 0, "raman_active": false, "kinetic_energy": "O 93%", "motion": "stretches Y–O and La–O"}, {"frequency_cm-1": 361, "symmetry": "B3g", "relative_intensity": null, "raman_active": true, "kinetic_energy": "O 95%", "motion": "stretches Y–O and La–O"}, {"frequency_cm-1": 363, "symmetry": "Au", "relative_intensity": null, "raman_active": false, "kinetic_energy": "O 93%", "motion": "stretches La–O"}, {"frequency_cm-1": 367, "symmetry": "B1u (∥ c)", "relative_intensity": 11, "raman_active": false, "kinetic_energy": "O 97%", "motion": "stretches Y–O and La–O"}, {"frequency_cm-1": 369, "symmetry": "B3u (∥ a)", "relative_intensity": 3, "raman_active": false, "kinetic_energy": "O 96%", "motion": "stretches La–O"}, {"frequency_cm-1": 372, "symmetry": "Ag", "relative_intensity": null, "raman_active": true, "kinetic_energy": "O 97%", "motion": "stretches Y–O"}, {"frequency_cm-1": 388, "symmetry": "B2u (∥ b)", "relative_intensity": 0, "raman_active": false, "kinetic_energy": "O 99%", "motion": "stretches Y–O"}, {"frequency_cm-1": 389, "symmetry": "B1g", "relative_intensity": null, "raman_active": true, "kinetic_energy": "O 95%", "motion": "stretches La–O and Y–O"}, {"frequency_cm-1": 392, "symmetry": "B3g", "relative_intensity": null, "raman_active": true, "kinetic_energy": "O 94%", "motion": "stretches La–O and Y–O"}, {"frequency_cm-1": 393, "symmetry": "B2g", "relative_intensity": null, "raman_active": true, "kinetic_energy": "O 95%", "motion": "stretches Y–O"}, {"frequency_cm-1": 394, "symmetry": "B1u (∥ c)", "relative_intensity": 11, "raman_active": false, "kinetic_energy": "O 98%", "motion": "stretches La–O and Y–O"}, {"frequency_cm-1": 400, "symmetry": "Au", "relative_intensity": null, "raman_active": false, "kinetic_energy": "O 96%", "motion": "stretches Y–O"}, {"frequency_cm-1": 406, "symmetry": "B3u (∥ a)", "relative_intensity": 0, "raman_active": false, "kinetic_energy": "O 98%", "motion": "stretches La–O and Y–O"}, {"frequency_cm-1": 414, "symmetry": "B1g", "relative_intensity": null, "raman_active": true, "kinetic_energy": "O 97%", "motion": "stretches Y–O"}, {"frequency_cm-1": 415, "symmetry": "B3g", "relative_intensity": null, "raman_active": true, "kinetic_energy": "O 96%", "motion": "stretches La–O and Y–O"}, {"frequency_cm-1": 417, "symmetry": "B2g", "relative_intensity": null, "raman_active": true, "kinetic_energy": "O 98%", "motion": "stretches La–O"}, {"frequency_cm-1": 423, "symmetry": "B3u (∥ a)", "relative_intensity": 0, "raman_active": false, "kinetic_energy": "O 99%", "motion": "stretches Y–O and La–O"}, {"frequency_cm-1": 423, "symmetry": "B1u (∥ c)", "relative_intensity": 0, "raman_active": false, "kinetic_energy": "O 98%", "motion": "stretches Y–O and La–O"}, {"frequency_cm-1": 428, "symmetry": "B2u (∥ b)", "relative_intensity": 0, "raman_active": false, "kinetic_energy": "O 99%", "motion": "stretches Y–O and La–O"}, {"frequency_cm-1": 467, "symmetry": "Au", "relative_intensity": null, "raman_active": false, "kinetic_energy": "O 96%", "motion": "stretches Y–O and La–O"}, {"frequency_cm-1": 498, "symmetry": "B1g", "relative_intensity": null, "raman_active": true, "kinetic_energy": "O 96%", "motion": "stretches La–O"}, {"frequency_cm-1": 500, "symmetry": "B2g", "relative_intensity": null, "raman_active": true, "kinetic_energy": "O 94%", "motion": "stretches La–O"}, {"frequency_cm-1": 520, "symmetry": "B3g", "relative_intensity": null, "raman_active": true, "kinetic_energy": "O 95%", "motion": "stretches La–O and Y–O"}, {"frequency_cm-1": 523, "symmetry": "Ag", "relative_intensity": null, "raman_active": true, "kinetic_energy": "O 100%", "motion": "stretches Y–O and La–O"}, {"frequency_cm-1": 524, "symmetry": "B1u (∥ c)", "relative_intensity": 9, "raman_active": false, "kinetic_energy": "O 96%", "motion": "stretches Y–O"}, {"frequency_cm-1": 525, "symmetry": "B3u (∥ a)", "relative_intensity": 3, "raman_active": false, "kinetic_energy": "O 95%", "motion": "stretches Y–O"}, {"frequency_cm-1": 526, "symmetry": "B2u (∥ b)", "relative_intensity": 8, "raman_active": false, "kinetic_energy": "O 95%", "motion": "stretches La–O"}, {"frequency_cm-1": 537, "symmetry": "Ag", "relative_intensity": null, "raman_active": true, "kinetic_energy": "O 100%", "motion": "stretches Y–O and La–O"}, {"frequency_cm-1": 544, "symmetry": "B3g", "relative_intensity": null, "raman_active": true, "kinetic_energy": "O 95%", "motion": "stretches La–O and Y–O"}, {"frequency_cm-1": 544, "symmetry": "Ag", "relative_intensity": null, "raman_active": true, "kinetic_energy": "O 100%", "motion": "stretches La–O"}, {"frequency_cm-1": 547, "symmetry": "Au", "relative_intensity": null, "raman_active": false, "kinetic_energy": "O 95%", "motion": "stretches Y–O"}, {"frequency_cm-1": 554, "symmetry": "Au", "relative_intensity": null, "raman_active": false, "kinetic_energy": "O 96%", "motion": "stretches La–O and Y–O"}, {"frequency_cm-1": 556, "symmetry": "B1g", "relative_intensity": null, "raman_active": true, "kinetic_energy": "O 95%", "motion": "stretches Y–O and La–O"}, {"frequency_cm-1": 558, "symmetry": "B2g", "relative_intensity": null, "raman_active": true, "kinetic_energy": "O 96%", "motion": "stretches La–O"}]}, "ground_state": {"method": "r²SCAN", "program": "dft", "energy_above_hull_meV_per_atom": 32, "magnetic_order": "none"}, "notes_on_the_results": {"notes": ["The second strongest line, at 330 cm⁻¹, is 86% as strong as the strongest, so a small error could make them change places.", "The Born charges, as means over directions and each element's atoms, are 3.99 for La, 3.64 for Y and −2.55 for O.", "The remaining notes are on the crystal's structure and ground state.", "Another structure of this formula, one from the Materials Project in space group Pnma, lies 16 meV per atom below the crystal."]}, "run_times": {"this_property": ["r²SCAN DFPT Γ-point phonons, permittivity and Born charges with their ground state (40 atoms, 16 k-points, 16-point k-mesh for the density and further k-points of its own for the field's response): 2.1 min on 16 vCPUs (AMD EPYC)."]}}